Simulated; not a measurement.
{"formula": "CaSc5In3", "space_group": "P6_3/mcm", "property": "magnetic ordering temperature, exchange couplings and magnons", "method": {"name": "r²SCAN linear response, with a classical Monte Carlo", "program": "The DFT code and UppASD 6.0.2"}, "notes": ["The spins are turned slightly, with all the electrons free to relax, and the energy is mapped on E = −Σ J e·e over pairs of unit vectors, so a positive J favours parallel spins.", "The Curie–Weiss temperature is much rougher than an ordering temperature, and can have the wrong sign where couplings compete.", "A coupling's neighbours are the number of such pairs that an atom of its first site has, on average.", "An element's sites are numbered as they come in the structure.", "The remaining notes are on the crystal's structure and ground state.", "r²SCAN can give a metal moments that are too large, or that the real one lacks, and can choose the wrong order."], "caution": "Some of these results are doubtful; see the notes after them.", "values": {"curie_temperature_K": null, "mean_field_temperature_K": 204, "curie_weiss_temperature_K": 203, "model_keeps_the_order": true, "magnon_bandwidth_meV": 235, "mean_spins_with_what_they_induce_μB": {"Sc1": 0.92}, "chief_couplings": [{"pair": "Sc1–Sc1", "distance_Å": 3.22, "neighbours": 2, "J_meV": 20.3}, {"pair": "Sc1–Sc1", "distance_Å": 5.09, "neighbours": 3, "J_meV": 5.2}, {"pair": "Sc1–Sc1", "distance_Å": 6.02, "neighbours": 6, "J_meV": 1.7}, {"pair": "Sc1–Sc1", "distance_Å": 6.44, "neighbours": 2, "J_meV": -5.0}, {"pair": "Sc1–Sc1", "distance_Å": 8.2, "neighbours": 6, "J_meV": -0.6}, {"pair": "Sc1–Sc1", "distance_Å": 9.65, "neighbours": 2, "J_meV": 2.2}]}, "structure": {"cell": {"a": 8.814, "c": 6.436}, "sites": [["Ca", "2b", 0, 0, 0], ["Sc", "4d", "1/3", "2/3", 0], ["Sc", "6g", 0.3364, 0, 0.25], ["In", "6g", 0.6631, 0, 0.25]], "relaxed_in": "r²SCAN", "starting_structure": "a calculated one from the Alexandria database"}, "ground_state": {"method": "r²SCAN", "program": "dft", "energy_above_hull_meV_per_atom": 37, "magnetic_order": "ferromagnetic"}, "notes_on_the_results": {"notes": ["In this calculation it is a metal. The moment on Sc2 (0.25 μB) counts as induced, and not as a spin. Induced moments are by Hirshfeld's partitioning.", "All of one atom's couplings add up to: Sc1 +52.6 meV. The model fades them out between 12 and 24 Å, and each sum is of the faded ones, though the chief couplings are given whole.", "This order isn't quite stable in the model, but cooling it in UppASD finds nothing that is lower by a thousandth of its energy.", "In a classical Monte Carlo (UppASD) it orders at 92 K, against 204 K in mean field. In two directions or three the order has next to no stiffness against a slow twist, since its couplings are weak there, or cancel. The Monte Carlo's figure then rests on what little holds the order together, and on the shape of the sample that was simulated, so it isn't given as a value. Whether and where the real crystal orders would also depend on quantum fluctuations and on the anisotropy, which is left out.", "The magnons are from linear spin-wave theory without anisotropy, and some spins twist almost freely, at least in one direction, so no stiffness is given for the long waves. The higher magnons would be broadened by the electrons' spin flips. The model holds these small moments at a fixed size, so its magnons may be far off.", "The response is on a k-mesh of 288 points, with a smearing of 0.1 eV.", "A metal's distant couplings converge slowly. In our test on 142 metals of up to 16 atoms, by the force theorem, a k-mesh 1.5 times as fine, with the couplings faded out by 36 Å, changed the mean-field temperature by a median 1%. It changed those stiffnesses and magnon speeds that we would give as values by a median 3%, and one in ten by over 14%, and it reversed the order's stability against small turns in 9 of the metals."]}, "run_times": {"this_property": ["r²SCAN single point (18 atoms, 45 k-points, spin-polarised, light settings): 16 s on 4 vCPUs (AMD EPYC).", "r²SCAN single point with exchange couplings (18 atoms, 288 k-points, spin-polarised): 15 min on 16 vCPUs (Intel Xeon).", "UppASD, classical Heisenberg Monte Carlo temperature scan with the model's ground state and spin waves (4 spins and 1,054 couplings per cell, supercells of some thousands of spins): 4.3 min on 2 vCPUs (AMD EPYC).", "Together these used 4.2 vCPU-hours."]}}